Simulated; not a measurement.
{"conductor": "Rh (fcc)", "boundary": "Σ9 (114)[1-10] symmetric tilt boundary", "disorientation_deg": 38.9, "guest": "Mo", "series": ["The resistance that guests add to the Σ9 (114)[1-10] symmetric tilt boundary of Rh (fcc)", "The resistance that Mo adds to conductors' grain boundaries"], "method": "Landauer transmission at zero bias between two semi-infinite perfect crystals, from plane-wave PAW DFT in our DFT code, in r²SCAN, PBEsol and LAK (the meta-GGA of Lebeda, Aschebrock and Kümmel), all on one structure. The junction's potential comes from a slab of 120 atoms, with about 15 Å or more of each crystal, k-points that span 38 Å or more, a Gaussian smearing of 0.1 eV and no search for lower electronic states. Each crystal's potential comes from a bulk run of its own. The plane waves fade out smoothly around 450 eV in r²SCAN, 360 eV in PBEsol and 570 eV in LAK. The conductance per area, G, is averaged over the electrons' energies at 300 K, with the atoms at rest, and is summed over 512 inequivalent k-points in r²SCAN, which the program refined. With G₁ and G₂ the perfect crystals' ballistic conductances, the specific resistance is 1/G − (1/G₁ + 1/G₂)/2, a formula that takes the arriving electrons' directions to be randomised. 1 fΩ m² is 10⁻¹⁵ Ω m². Those sizes and methods are of the cell with 3.26 guests per nm². The clean boundary has the same cutoffs, in its own repeat.", "structure_found_by": "The clean boundary is flat, ordered and at 0 K. 1,774 trials on interatomic potentials, ranked by the learned potential PET-MAD, proposed its forms. r²SCAN relaxed the best in a periodic bicrystal, whose boundaries are about 12 Å apart, and this is the lowest that ended soundly, or the simplest that ties with it. It was then set between two perfect crystals at r²SCAN's lattice, which were held at the offset of that bicrystal's grains, and r²SCAN relaxed the 24 Å between them again, in a slab with about 7 Å or more of each. At 0.82 guests per nm², a learned potential proposed the guest's sites, r²SCAN relaxed 7 of them, and the lowest sound one was taken. Each denser cell starts from that site in a smaller repeat, with no new search, so it needn't be the lowest form at its coverage, and whether it would form wasn't calculated. Every cell was relaxed as a bicrystal with guests at one of its two boundaries, whose grains could part and slide, and then between perfect crystals as the clean one was. The guests are an ordered array, and not a random one. The dilute guest had no moment over 0.1 μB, so no cell has spin.", "tests": "On 15 ordered grain boundaries in 11 conductors, 25 Å of each crystal in the slab changed the resistance by at most 0.5%. Relaxing a region about 10 Å thicker around each of those boundaries changed its resistance by at most 2%. As a second code, SIESTA with TBtrans repeated 200 of our smaller ordered boundaries in PBEsol, on the same structures and by the same formula. Of those, 95 had a guest, and 183 were drawn at random. It gave no result on 2 more. Our DFT code's whole resistance differed from SIESTA's by a median 1.3%, and by at most 20%. In seven null tests, in which the guest was the host's own atom in a shaken supercell, the resistance came within 1.5% of the clean boundary's, and our margin for a real change is twice that. Without the refined run, what the guests add in the main method moved by a median 0.2% of the clean boundary's resistance, and by at most 3%, in 51 cells of 19 cases. A null test at copper's coherent twin was then 3.6% off, so without that run the margin is 7% at a boundary that reflects under a tenth.", "lab_check": "We found no usable measurement of what a known amount of an impurity adds to a boundary's resistance. On elemental metals' clean boundaries this method missed its lab check, as in earlier studies, since real polycrystals resisted up to several times as much.", "the_dilute_site": {"about": "In r²SCAN, PBEsol and RPBE, on r²SCAN's structures, scaled to each method's lattice, at a fixed length and at 0 K. A negative energy favours the boundary over the guest's lowest site in the bulk. In 20 tests, twice the area moved such an energy by about 0.04 eV on average (3 to 6% of the mean size), and by 0.2 eV at most. The lab check above isn't of these energies.", "sort": "in place of Rh", "distance_from_the_boundary's_plane_A": 1.05, "segregation_energy_eV": {"r²SCAN": -0.22, "PBEsol": -0.21, "RPBE": -0.17}}, "by_coverage": [{"guests_per_nm2": 0.82, "guests'_spacing_along_their_rows_and_between_those_A": [10.7, 11.3], "doubts": ["Some of these results are doubtful; see the notes after them."], "results": {"r²SCAN": {"specific_resistance_fOhm_m2": 0.428, "conductance_per_fOhm_m2": 1.177, "perfect_crystal's_ballistic_conductance_per_fOhm_m2": 2.37, "percent_of_channels_reflected": 50.4, "program's_estimate_of_the_k_sum's_error_in_the_conductance_percent": 0.8}, "PBEsol": {"specific_resistance_fOhm_m2": 0.438, "conductance_per_fOhm_m2": 1.159, "perfect_crystal's_ballistic_conductance_per_fOhm_m2": 2.36, "percent_of_channels_reflected": 50.8, "program's_estimate_of_the_k_sum's_error_in_the_conductance_percent": 0.9}, "LAK": {"specific_resistance_fOhm_m2": 0.418, "conductance_per_fOhm_m2": 1.196, "perfect_crystal's_ballistic_conductance_per_fOhm_m2": 2.39, "percent_of_channels_reflected": 50.0, "program's_estimate_of_the_k_sum's_error_in_the_conductance_percent": 0.8}}, "clean_boundary's_specific_resistance_fOhm_m2": {"r²SCAN": 0.41, "PBEsol": 0.419, "LAK": 0.399}, "added_resistance_fOhm_m2": {"r²SCAN": 0.019, "PBEsol": 0.02, "LAK": 0.019}, "added_as_percent_of_the_clean": {"r²SCAN": 5, "PBEsol": 5, "LAK": 5}, "agreement": "All 3 methods with a value have it raise the resistance, by 5%.", "in_r²SCAN": {"guest's_neighbours_within_1.25_times_its_shortest_bonds_A": {"Rh": [2.54, 2.57, 2.57, 2.67, 2.68, 2.68, 2.68, 2.76, 2.77, 2.83, 2.86, 2.87]}, "widening_over_the_clean_boundary_A": 0.01, "grains'_slide_from_the_start_A": 0.02, "largest_change_in_a_distance_under_3.5_A_from_the_start_A": 0.01, "guest's_Bader_charge_e": 1.08}, "notes_on_the_results": {"doubts": ["In r²SCAN and PBEsol and LAK this cell or the clean one lacks the second, refined self-consistent run, so their difference is less sure."]}}, {"guests_per_nm2": 3.26, "guests'_spacing_along_their_rows_and_between_those_A": [2.7, 11.4], "doubts": ["Some of these results are doubtful; see the notes after them."], "results": {"r²SCAN": {"specific_resistance_fOhm_m2": 0.484, "conductance_per_fOhm_m2": 1.103, "perfect_crystal's_ballistic_conductance_per_fOhm_m2": 2.37, "percent_of_channels_reflected": 53.4, "program's_estimate_of_the_k_sum's_error_in_the_conductance_percent": 0.8}, "PBEsol": {"specific_resistance_fOhm_m2": 0.494, "conductance_per_fOhm_m2": 1.088, "perfect_crystal's_ballistic_conductance_per_fOhm_m2": 2.35, "percent_of_channels_reflected": 53.8, "program's_estimate_of_the_k_sum's_error_in_the_conductance_percent": 0.8}, "LAK": {"specific_resistance_fOhm_m2": 0.474, "conductance_per_fOhm_m2": 1.12, "perfect_crystal's_ballistic_conductance_per_fOhm_m2": 2.39, "percent_of_channels_reflected": 53.1, "program's_estimate_of_the_k_sum's_error_in_the_conductance_percent": 0.8}}, "clean_boundary's_specific_resistance_fOhm_m2": {"r²SCAN": 0.41, "PBEsol": 0.419, "LAK": 0.399}, "added_resistance_fOhm_m2": {"r²SCAN": 0.074, "PBEsol": 0.075, "LAK": 0.075}, "added_as_percent_of_the_clean": {"r²SCAN": 18, "PBEsol": 18, "LAK": 19}, "agreement": "All 3 methods with a value have it raise the resistance, by 18% to 19%.", "in_r²SCAN": {"guest's_neighbours_within_1.25_times_its_shortest_bonds_A": {"Rh": [2.53, 2.58, 2.58, 2.67, 2.67, 2.75, 2.81, 2.81, 2.84, 2.84], "Mo": [2.69, 2.69]}, "widening_over_the_clean_boundary_A": 0.04, "grains'_slide_from_the_start_A": 0.16, "largest_change_in_a_distance_under_3.5_A_from_the_start_A": 0.23, "guest's_Bader_charge_e": 0.92}, "notes_on_the_results": {"doubts": ["In r²SCAN and PBEsol and LAK this cell or the clean one lacks the second, refined self-consistent run, so their difference is less sure."]}}], "the_boundary": {"about": "In r²SCAN, for the clean boundary in the periodic bicrystal. A bond joins atoms within 3.24 Å. An atom is disturbed if its neighbours lie, as a root mean square, over a tenth of the shortest bond from their places in either grain.", "lattice_constants_A": [3.801, 3.801, 3.801], "energy_J_m2": 1.258, "excess_volume_A3_per_A2": 0.16, "repeat's_area_A2": 30.6, "the_boundary's_plane_is": "a glide plane", "disturbed_atoms_per_nm2": 45.7, "net_bonds_missing_per_nm2": 6.5, "shortest_distances_A": {"bicrystal": {"Rh–Rh": 2.57}, "bulk": {"Rh–Rh": 2.69}}}, "structure_at_3.26_guests_per_nm2": {"guest's_place_among_the_atoms_between_counted_from_0": 24, "repeat_in_the_plane_A": [[2.6874, 0.0, 0.0], [0.0, 11.4019, 0.0]], "lower_crystal": {"fills_the_heights_below_A": 0.081, "vectors_A": [[-2.6874, 0.0, 0.0], [0.0, -11.4019, 0.0], [1.3437, -4.4341, 0.4479]], "atoms_A": [["Rh", 2.016, 2.849, 6.127]]}, "atoms_between_A": [["Rh", 0.672, 3.48, 0.296], ["Rh", 2.016, 10.451, 0.767], ["Rh", 0.672, 6.016, 1.188], ["Rh", 2.016, 1.582, 1.65], ["Rh", 0.672, 8.554, 2.109], ["Rh", 2.016, 4.108, 2.521], ["Rh", 0.672, 11.099, 3.019], ["Rh", 2.016, 6.64, 3.417], ["Rh", 0.672, 2.215, 3.892], ["Rh", 2.016, 9.194, 4.338], ["Rh", 0.672, 4.732, 4.746], ["Rh", 2.015, 0.34, 5.291], ["Rh", 0.672, 7.274, 5.642], ["Rh", 2.015, 2.823, 6.152], ["Rh", 0.672, 9.845, 6.56], ["Rh", 2.015, 5.348, 6.947], ["Rh", 0.671, 0.957, 7.603], ["Rh", 2.015, 7.958, 7.848], ["Rh", 0.671, 3.441, 8.38], ["Rh", 2.015, 10.499, 8.926], ["Rh", 0.672, 6.021, 9.051], ["Rh", 0.671, 8.51, 10.065], ["Rh", 2.016, 1.557, 10.097], ["Rh", 2.015, 4.303, 10.492], ["Mo", 0.672, 10.76, 11.223], ["Rh", 0.671, 6.405, 11.568], ["Rh", 0.671, 3.019, 12.277], ["Rh", 2.015, 8.547, 12.386], ["Rh", 2.015, 0.857, 12.839], ["Rh", 2.015, 5.315, 13.458], ["Rh", 0.671, 10.211, 13.918], ["Rh", 2.015, 2.993, 14.548], ["Rh", 0.671, 7.46, 14.626], ["Rh", 2.015, 0.533, 15.417], ["Rh", 0.671, 4.951, 15.747], ["Rh", 2.015, 9.317, 16.109], ["Rh", 0.671, 2.401, 16.723], ["Rh", 2.015, 6.838, 17.002], ["Rh", 0.671, 11.222, 17.553], ["Rh", 2.015, 4.314, 18.001], ["Rh", 0.672, 8.718, 18.388], ["Rh", 2.015, 1.743, 18.917], ["Rh", 0.672, 6.211, 19.291], ["Rh", 2.015, 10.615, 19.777], ["Rh", 0.672, 3.657, 20.225], ["Rh", 2.015, 8.095, 20.643], ["Rh", 0.672, 1.111, 21.136], ["Rh", 2.015, 5.562, 21.541], ["Rh", 0.672, 9.982, 22.014], ["Rh", 2.015, 3.018, 22.458], ["Rh", 0.672, 7.453, 22.893], ["Rh", 2.015, 0.478, 23.362], ["Rh", 0.672, 4.917, 23.788], ["Rh", 2.016, 9.346, 24.247]], "upper_crystal": {"fills_the_heights_above_A": 24.471, "vectors_A": [[2.6874, 0.0, 0.0], [0.0, 11.4019, 0.0], [-1.3437, 4.4341, 0.4479]], "atoms_A": [["Rh", 0.672, 8.712, 18.424]]}}, "run_times": ["r²SCAN relaxation between two leads, in our DFT code (86 atoms): 10 s on one H200.", "r²SCAN relaxation of a bicrystal and its third vector, in our DFT code, 2 runs (216 atoms): 97 to 249 s each on 32 vCPUs (AMD EPYC).", "r²SCAN relaxation between two leads, in our DFT code, in which at least one calculation stopped for want of memory: 614 s on 32 vCPUs (AMD EPYC 9755).", "r²SCAN relaxation between two leads, in our DFT code, 2 runs (86 to 344 atoms): 16 to 70 s each on one H100.", "r²SCAN transmission in our DFT code (480 atoms): 1,313 s on one H100.", "PBEsol transmission in our DFT code (480 atoms): 1,269 s on one H100.", "LAK transmission in our DFT code (480 atoms): 3,774 s on one H100.", "r²SCAN transmission in our DFT code, 2 runs (120 atoms): 892 to 1,594 s each on 32 vCPUs (AMD EPYC 9755).", "PBEsol transmission in our DFT code, 2 runs (120 atoms): 817 to 1,600 s each on 32 vCPUs (AMD EPYC, AMD EPYC 9755).", "LAK transmission in our DFT code, 2 runs (120 atoms): 1,045 to 1,144 s each on 32 vCPUs (AMD EPYC, AMD EPYC 9755).", "r²SCAN relaxation of a bicrystal and its third vector, in our DFT code, 2 runs (54 atoms): 46 to 95 s each on 16 vCPUs (AMD EPYC 9755, Intel Xeon)."]}